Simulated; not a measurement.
{"formula": "MoS2", "space_group": "P6_3/mmc", "property": "point defect", "of": {"defect": "interstitial Fe"}, "method": {"name": "r²SCAN+rVV10 supercell at one k-point, searched from several starting structures in PBEsol, corrected for its size, and set against HSE06's band edges, with the energies of the states that are stable or nearly so from a larger supercell of 114 atoms", "program": "VASP 6.6.1, with our DFT code for the band edges and the permittivity, and pydefect 0.10.1 for the correction", "known_error": "Twenty-nine levels of Ti to Cu, nearly all in tetrahedral semiconductors, were 0.2 eV from measured ones on average, but both in gaps of over 3.5 eV were 0.8 too high; formation energies were 0.5 eV off for Schottky and Frenkel pairs, nearly all in halides, and a like calculation of neutral oxygen vacancies was 0.8 eV off; those tests had no larger supercell."}, "notes": ["Charges from +4 to −2 were calculated, in a supercell of 54 atoms whose images lie 9.5 Å apart. There, at one mean-value k-point, away from Γ, VASP relaxed 35 defect structures with PBEsol, and then, with r²SCAN+rVV10, the best at each charge that the defect held. A relaxation stops, often at its first step in the second functional, once it is predicted to gain under 4 meV more in the first or 8 meV in the second, and that gain is counted. One that runs out of steps may have up to 50 meV left. The size correction (after Kumagai and Oba) uses a static permittivity of 5.8 to 14.8 by axis."], "caution": "The crystal's structure or ground state is in some doubt; see the notes after the results.", "values": {"host_band_gap_eV": 1.47, "stable_charges": [2, 1, 0, -1, -2], "transition_levels": [{"charges": "+2/+1", "above_valence_band_eV": 0.1, "below_conduction_band_eV": 1.37}, {"charges": "+1/0", "above_valence_band_eV": 0.84, "below_conduction_band_eV": 0.64}, {"charges": "0/-1", "above_valence_band_eV": 1.27, "below_conduction_band_eV": 0.2}, {"charges": "-1/-2", "above_valence_band_eV": 1.38, "below_conduction_band_eV": 0.1}], "formation_energy_with_fermi_level_at_valence_band_top_eV": {"+2": 0.82, "+1": 0.93, "0": 1.76, "-1": 3.03, "-2": 4.41}, "formation_energy_with_fermi_level_in_mid_gap_eV": 1.66, "growth_for_these_energies": {"favours_the_defect": "most", "chemical_potentials_from_elements_at_0_K_eV": {"Fe": 0.0}, "in_equilibrium_with": ["elemental Fe"]}, "unpaired_electrons": {"+2": 4, "+1": 3, "0": 2, "-1": 1, "-2": 0}, "capture_of_a_carrier": {"charge_before": 0, "captures": "hole", "zero_phonon_line_eV": 0.84, "relaxation_energy_eV": 0.16, "mean_phonon_energy_meV": 42, "huang_rhys_factor": 3.8, "classical_barrier_to_nonradiative_capture_eV": 0.72, "emission_peak_if_radiative_eV": 0.68, "emission_width_at_300_K_eV": 0.24}}, "structure": {"cell": {"a": 3.173, "c": 12.435}, "sites": [["Mo", "2c", "1/3", "2/3", 0.25], ["S", "4f", "1/3", "2/3", 0.6249]], "relaxed_in": "r²SCAN+rVV10", "starting_structure": "a measured one from the Crystallography Open Database"}, "ground_state": {"method": "r²SCAN+rVV10", "program": "our DFT code", "energy_above_hull_meV_per_atom": 0, "magnetic_order": "none"}, "notes_on_the_results": {"notes": ["Aligned by the mean electrostatic potential, HSE06's valence-band top lies 0.28 eV below r²SCAN+rVV10's, and its conduction-band bottom 0.18 eV above r²SCAN+rVV10's, whose gap is 1.02 eV with the supercell's settings. Unless it is said below, a deep level stays put while those edges move, so its depth changes by that edge's shift.", "With r²SCAN+rVV10, VASP also relaxed the states that are stable or nearly so in a larger supercell, of 114 atoms whose images lie 13.8 Å apart, and corrected them likewise. That changed their energies by +0.23 eV at +2, +0.05 eV at +1, +0.02 eV at 0, +0.03 eV at −1 and +0.13 eV at −2. The results include those changes, while the structures, the relaxation that follows a capture and any other state's energy are the first cell's. Counting from the valence-band top, the first cell alone gave (+2/+1) at 0.28 eV; (+1/0) at 0.87 eV; (0/−1) at 1.26 eV; (−1/−2) at 1.27 eV. A still larger cell might move (+2/+1) and (−1/−2) by up to as much again, either way.", "At a charge of +2, with four unpaired electrons and 85% of the atoms' spin on one Fe, it has 6 S at 2.42 Å. At a charge of +1, with three unpaired electrons and 85% of the atoms' spin on one Fe, it has 4 S at 2.15 to 2.22 Å. At a charge of 0, with two unpaired electrons and 77% of the atoms' spin on one Fe, it has 4 S at 2.11 to 2.17 Å. At a charge of −1, with one unpaired electron and 68% of the atoms' spin on one Fe, it has 4 S at 2.10 Å. At a charge of −2, it has 4 S at 2.06 to 2.09 Å.", "At a charge of 0 the defect can capture a hole from the valence-band top, which frees 0.84 eV. The atoms then move, by 1.5 amu^½ Å in mass-weighted distance, and give 0.16 eV to phonons, so the emission peaks at 0.68 eV. By the forces that set off that motion, the phonons' mean energy is 42 meV, and so the Huang–Rhys factor is 3.8. That makes the band 0.19 eV wide at half its height in the cold, and 0.24 eV at 300 K. The two states' parabolas cross 0.72 eV up, which is the classical barrier to capture without light. Any error in HSE06's gap passes into these energies. Stiff modes rule the phonons' mean energy, so the Huang–Rhys factor is a lower bound. This isn't the light of a transition within Fe's own d or f shells, which wasn't calculated. In our tests in GaN, this method's emission peaks were 0.15 to 0.9 eV too low.", "At a charge of −2 at least one starting structure didn't settle, or rearranged the whole cell, and is left out. Where Fe has a partly filled d or f shell, its levels are less sure, since r²SCAN misplaces such a shell. That near the valence-band top, and at so high a charge, (+2/+1) may not lie in the gap at all, given the error of the correction for the cell's size. That near the conduction-band bottom, and at so high a charge, (−1/−2) may not lie in the gap at all, given the error of the correction for the cell's size.", "The level (+2/+1) lies inside r²SCAN's own valence band, and would leave the gap if it moved with that edge to HSE06's. The level (−1/−2) lies inside r²SCAN's own conduction band, and would leave the gap if it moved with that edge to HSE06's. The charge −1 is stable by only 0.05 eV, which is within this method's error, so it may not be stable at all. Only its likeliest places were calculated, so a lower one may have been missed. Only the nearest neighbours are listed, so longer bonds may be left out.", "The functionals r²SCAN+rVV10 and HSE06 agree that this defect can turn positive (a donor level), but not on whether it can also turn negative (an acceptor level): in r²SCAN+rVV10 it is stable at a charge of +2, +1, 0, −1 and −2; in HSE06 at +2, +1 and 0. A level counts here however deep it is, and needn't dope the crystal. The defect has no settled list of charges in DD-RSH-CAM. Of the levels that can be compared, (+1/0) differs most: r²SCAN+rVV10 and HSE06 put it 57% and 88% of the way up their gaps, and differ by 31% of the gap. Levels that aren't settled in DD-RSH-CAM are left out of this comparison, and the functionals may differ more on those. These results aren't independent: each hybrid starts from r²SCAN+rVV10's structures and spins and tries no other charge, and r²SCAN+rVV10 takes HSE06's band edges.", "Across a series of dopants between the atoms in this crystal, r²SCAN+rVV10 and HSE06 mostly agree on the trend of the levels that both give as values. Among 18 dopants, 64 pairs of those levels have the same charges and lie at least 5% of the gap apart in some functional, and both put 55 of these pairs in the same order. That leaves out any level that one of them doesn't settle, on which they may agree less. On whether a dopant can turn positive, negative, both or neither anywhere in the gap, they agree for 22 of the 23 whose stable charges both give. DD-RSH-CAM has too few of those levels to be compared.", "The remaining notes are on the crystal's structure and ground state.", "At its size, the gap in r²SCAN+rVV10 is typically 20 to 40% too narrow, by our tests, and can be under half the real one."]}, "run_times": {"this_property": ["Our DFT code, r²SCAN single point, 2 runs (6 atoms): 4 s (98 k-points) and 9 s (432 k-points) on 4 vCPUs (Intel Xeon).", "Our DFT code, r²SCAN single point with band energies, 4 runs (6 atoms): from 7 s (98 k-points, bands at 8 k-points) to 11 s (98 k-points, bands at 79 k-points) on 4 vCPUs (Intel Xeon), summing to 34 s.", "Our DFT code, HSE06 single point with band energies (6 atoms, 243 k-points, bands at 4 k-points): 47 s on 16 vCPUs (Intel Xeon).", "Our DFT code, r²SCAN DFPT Γ-point phonons, permittivity and Born charges with their ground state (6 atoms, 243 k-points, further k-points of its own for the field's response): 12 s on 16 vCPUs (Intel Xeon).", "pydefect, finite-size charge corrections, 40 runs: 1 to 3 s each on 4 vCPUs, summing to 99 s.", "Its runs, timed or not, include those on the perfect crystal, and any on an element, but not those behind its hull of competing phases."]}}